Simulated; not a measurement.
{"formula": "Cs2LiCuCl4", "space_group": "Fddd", "property": "effective masses", "method": {"name": "r²SCAN+rVV10 without spin–orbit coupling or phonons, as the bare bands' conductivity masses, averaged over each edge's carriers at 300 K", "program": "The DFT code and BoltzTraP2 26.3.1", "known_error": "We have no test on bands as narrow as its holes', whose masses depend strongly on the functional, and whose real carriers often hop as small polarons, while in our tests the electrons' masses of 12 semiconductors were 8% off HSE06's."}, "notes": ["A carrier's mass is the harmonic mean over directions.", "The distance to the next band is the least at one k-point, among the states within 0.1 eV of the edge.", "The remaining notes are on the crystal's structure and ground state.", "r²SCAN binds monovalent Cu in halides too weakly against divalent Cu and the metal, by 0.3 to 0.5 eV for each Cu atom in our tests against measurement. So it makes the real CuCl, CuBr and CuI unstable, and halides with less Cu too stable.", "r²SCAN+rVV10 puts Cu's and Ag's filled d levels too high, so such a compound's gap is typically 1 to 2 eV too narrow, and can close."], "values": {"electron_mass_mₑ": 0.42, "electron_masses_by_direction_mₑ": {"along b": 0.4, "along a": 0.42, "along c": 0.43}, "electron_density_of_states_mass_mₑ": 0.41, "effective_density_of_conduction_states_at_300_K_per_cm3": 6.6e+18, "conduction_bottom_at": "Γ", "distance_to_the_next_conduction_band_eV": 0.94, "hole_mass_mₑ": 9.1, "hole_masses_by_direction_mₑ": {"along c": 5.6, "along a": 11, "along b": 18}, "hole_density_of_states_mass_mₑ": 11, "effective_density_of_valence_states_at_300_K_per_cm3": 9.7e+20, "valence_top_at": "Γ", "distance_to_the_next_valence_band_eV": 0.0}, "structure": {"origin_choice": 2, "cell": {"a": 5.675, "b": 13.386, "c": 23.848}, "sites": [["Cs", "16g", 0.125, 0.125, 0.4483], ["Li", "8a", 0.125, 0.125, 0.125], ["Cu", "8b", 0.125, 0.125, 0.625], ["Cl", "32h", 0.122, 0.2748, 0.9281]], "relaxed_in": "r²SCAN+rVV10", "starting_structure": "a calculated one from the Alexandria database"}, "ground_state": {"method": "r²SCAN+rVV10", "program": "dft", "energy_above_hull_meV_per_atom": 11, "magnetic_order": "none"}, "run_times": {"this_property": ["r²SCAN+rVV10 single point with band energies, 5 runs (16 atoms, 20 k-points): from 8 s (bands at 40 k-points) to 37 s (bands at 320 k-points) on 16 vCPUs, summing to 1.7 min.", "r²SCAN+rVV10 single point with band energies (16 atoms, 20 k-points, bands at 1 k-point): 11 s on 4 vCPUs (Intel Xeon).", "BoltzTraP2, band interpolation and Boltzmann transport (16 atoms, 9 bands, 346 irreducible k-points): 5 s on 4 vCPUs (AMD EPYC).", "Together these used 29 vCPU-minutes."]}}